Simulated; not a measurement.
{"series": "Capture at the levels of Al_Hf–N_O in Hf₀.₅Zr₀.₅O₂ in hafnia's polar orthorhombic form, with Hf and Zr in alternate (001) planes", "what_changes": "the charge", "about": "These values are gathered from the members' own records, and the series may have further members that aren't given here. A pair of members is compared in the methods that have both. The methods disagree on it if two put it in opposite orders, each by more than any stated margin, and it's otherwise too close to tell if one is within that margin. Signs are counted likewise. A percentage is null where the mean size is within the margin. Agreement between methods doesn't show that they're right.", "quantities": [{"quantity": "the level above the valence band, in eV", "methods_and_checks": ["DFT, in supercells of 120 to 224 sites, with the screened hybrid HSE06, r²SCAN with 1/ε∞ of exact exchange (DD-r²SCAN), the middle-range hybrid HISS and plain r²SCAN. Each has its own band edges and its own curves, along the line between the two charges' minima. A small v is a vacancy. HSE06's levels passed their lab check, missing 55 measured ones, mostly in Si, Ge and GaN, by 0.13 eV on average (10% of the gap), while HISS's and r²SCAN's failed it. HSE06's differences within a host missed by 0.14 eV, nearly their own mean size, its only three in oxides were about 0.4 eV too shallow, and no gate oxide or silicon nitride was checked."], "members": [{"member": "(+3/+2)", "note": "It lies on site 2 of O's 4 kinds (2 Hf and 1 Zr at a mean 2.11 Å in the crystal). +2 is never the stable charge. Its own record has further notes. In Al_Hf–N_O(+2), N has left its site.", "HSE06": 2.14, "DD-r²SCAN": 2.47, "HISS": 2.69, "r²SCAN": 1.28}, {"member": "(+2/+1)", "note": "It lies on site 2 of O's 4 kinds (2 Hf and 1 Zr at a mean 2.11 Å in the crystal). +2 is never the stable charge. Its own record has further notes. In Al_Hf–N_O(+2), N has left its site. In Al_Hf–N_O(+1), N has left its site.", "HSE06": 2.13, "DD-r²SCAN": 2.28, "HISS": 2.62, "r²SCAN": 1.19}], "agreement": {"margin": 0.03, "all methods": {"on_each_member's_sign": {"disagree": 0}, "on_each_pair's_order": {"agree": 0, "disagree": 0}}, "DD-r²SCAN against HSE06": {"on_each_member's_sign": {"disagree": 0}, "on_each_pair's_order": {"agree": 0, "disagree": 0}, "mean_difference": 0.24, "mean_absolute_difference_as_percent_of_the_mean_size": 11.2, "mean_absolute_difference_in_changes_between_members_as_percent_of_their_mean_size": null}, "HISS against HSE06": {"on_each_member's_sign": {"disagree": 0}, "on_each_pair's_order": {"agree": 0, "disagree": 0}, "mean_difference": 0.52, "mean_absolute_difference_as_percent_of_the_mean_size": 24.4, "mean_absolute_difference_in_changes_between_members_as_percent_of_their_mean_size": null}, "r²SCAN against HSE06": {"on_each_member's_sign": {"disagree": 0}, "on_each_pair's_order": {"agree": 0, "disagree": 0}, "mean_difference": -0.9, "mean_absolute_difference_as_percent_of_the_mean_size": 42.2, "mean_absolute_difference_in_changes_between_members_as_percent_of_their_mean_size": null}}}, {"quantity": "the mean of the two charges' relaxation energies, in eV", "methods_and_checks": ["DFT, in supercells of 120 to 224 sites, with the screened hybrid HSE06, r²SCAN with 1/ε∞ of exact exchange (DD-r²SCAN), the middle-range hybrid HISS and plain r²SCAN. Each has its own band edges and its own curves, along the line between the two charges' minima. A small v is a vacancy. These missed their lab check: 20 in HSE06, mostly in GaN, were too large by 0.17 eV on average (53% of their mean), as an offset and not a factor, though changes within a host were good to 28%."], "members": [{"member": "(+3/+2)", "note": "It lies on site 2 of O's 4 kinds (2 Hf and 1 Zr at a mean 2.11 Å in the crystal). +2 is never the stable charge. Its own record has further notes. In Al_Hf–N_O(+2), N has left its site.", "HSE06": 1.57, "DD-r²SCAN": 1.61, "HISS": 1.68, "r²SCAN": 1.43}, {"member": "(+2/+1)", "note": "It lies on site 2 of O's 4 kinds (2 Hf and 1 Zr at a mean 2.11 Å in the crystal). +2 is never the stable charge. Its own record has further notes. In Al_Hf–N_O(+2), N has left its site. In Al_Hf–N_O(+1), N has left its site. HSE06's, DD-r²SCAN's, HISS's and r²SCAN's rest on an extended curve.", "HSE06": 3.32, "DD-r²SCAN": 3.44, "HISS": 3.8, "r²SCAN": 2.74}], "agreement": {"margin": 0.03, "all methods": {"on_each_member's_sign": {"disagree": 0}, "on_each_pair's_order": {"disagree": 0}}, "DD-r²SCAN against HSE06": {"on_each_member's_sign": {"disagree": 0}, "on_each_pair's_order": {"disagree": 0}, "mean_difference": 0.08, "mean_absolute_difference_as_percent_of_the_mean_size": 3.3, "mean_absolute_difference_in_changes_between_members_as_percent_of_their_mean_size": 4.6}, "HISS against HSE06": {"on_each_member's_sign": {"disagree": 0}, "on_each_pair's_order": {"disagree": 0}, "mean_difference": 0.295, "mean_absolute_difference_as_percent_of_the_mean_size": 12.1, "mean_absolute_difference_in_changes_between_members_as_percent_of_their_mean_size": 21.1}, "r²SCAN against HSE06": {"on_each_member's_sign": {"disagree": 0}, "on_each_pair's_order": {"disagree": 0}, "mean_difference": -0.36, "mean_absolute_difference_as_percent_of_the_mean_size": 14.7, "mean_absolute_difference_in_changes_between_members_as_percent_of_their_mean_size": 25.1}}}, {"quantity": "the classical barrier to capturing an electron, in eV, where the level is in the gap and the curves give one under 2.5", "methods_and_checks": ["DFT, in supercells of 120 to 224 sites, with the screened hybrid HSE06, r²SCAN with 1/ε∞ of exact exchange (DD-r²SCAN), the middle-range hybrid HISS and plain r²SCAN. Each has its own band edges and its own curves, along the line between the two charges' minima. A small v is a vacancy. These missed their lab check: half of 16 in HSE06 were 0.12 to 2.3 eV where the measured activation energy is under 0.09, so a high one doesn't show that the real capture is slow."], "members": [{"member": "(+3/+2)", "note": "It lies on site 2 of O's 4 kinds (2 Hf and 1 Zr at a mean 2.11 Å in the crystal). +2 is never the stable charge. Its own record has further notes. In Al_Hf–N_O(+2), N has left its site."}, {"member": "(+2/+1)", "note": "It lies on site 2 of O's 4 kinds (2 Hf and 1 Zr at a mean 2.11 Å in the crystal). +2 is never the stable charge. Its own record has further notes. In Al_Hf–N_O(+2), N has left its site. In Al_Hf–N_O(+1), N has left its site. HSE06's, DD-r²SCAN's, HISS's and r²SCAN's rest on an extended curve.", "HSE06": 0.09, "DD-r²SCAN": 0.03, "r²SCAN": 0.03}]}, {"quantity": "the classical barrier to capturing a hole, in eV, where the level is in the gap and the curves give one under 2.5", "methods_and_checks": ["DFT, in supercells of 120 to 224 sites, with the screened hybrid HSE06, r²SCAN with 1/ε∞ of exact exchange (DD-r²SCAN), the middle-range hybrid HISS and plain r²SCAN. Each has its own band edges and its own curves, along the line between the two charges' minima. A small v is a vacancy. These missed their lab check: half of 16 in HSE06 were 0.12 to 2.3 eV where the measured activation energy is under 0.09, so a high one doesn't show that the real capture is slow."], "members": [{"member": "(+3/+2)", "note": "It lies on site 2 of O's 4 kinds (2 Hf and 1 Zr at a mean 2.11 Å in the crystal). +2 is never the stable charge. Its own record has further notes. In Al_Hf–N_O(+2), N has left its site.", "HSE06": 0.06, "r²SCAN": 0.0}, {"member": "(+2/+1)", "note": "It lies on site 2 of O's 4 kinds (2 Hf and 1 Zr at a mean 2.11 Å in the crystal). +2 is never the stable charge. Its own record has further notes. In Al_Hf–N_O(+2), N has left its site. In Al_Hf–N_O(+1), N has left its site.", "HSE06": 0.02, "DD-r²SCAN": 0.0, "HISS": 0.0}]}]}